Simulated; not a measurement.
{"formula": "LaMg2Cu2Sn2", "space_group": "R-3m", "property": "Mössbauer parameters", "of": {"nucleus": "119Sn"}, "method": {"name": "r²SCAN", "program": "dft", "known_error": "In our tests its isomer shifts missed 27 measured ones by 0.12 mm/s on average, and its splittings were typically a quarter off, and too large for tin(II)."}, "notes": ["The parameters are for atoms at rest. Velocities are for the γ ray of 23.87 keV. The splitting has the sign of eQVzz, for the excited level's tabulated quadrupole moment Q of −132 mb (Stone, IAEA, INDC(NDS)-0833, 2021).", "The isomer shift is against CaSnO₃ or SnO₂, from the density at the nucleus by a straight line that is fitted to the measured shifts of 27 sites. How well it ranks similar crystals hasn't been tested.", "Spin–orbit coupling is left out, which can move the gradients at and beside Sn. In our tests it moved some heavy elements' by next to nothing, and Bi's in Bi₂Se₃ by over half."], "structure": {"cell": {"a": 4.526, "c": 26.024}, "sites": [["La", "3a", 0, 0, 0], ["Mg", "6c", 0, 0, 0.1349], ["Cu", "6c", 0, 0, 0.4174], ["Sn", "6c", 0, 0, 0.252]], "relaxed_in": "r²SCAN", "starting_structure": "a calculated one from the Alexandria database"}, "values": {"sites": {"Sn": {"isomer_shift_mm_per_s": 1.66, "quadrupole_splitting_mm_per_s": -0.29, "Vzz_1e21_V_per_m2": 3.48, "asymmetry": 0, "Vzz_axis": "along c"}}}, "ground_state": {"method": "r²SCAN", "program": "dft", "energy_above_hull_meV_per_atom": 46, "magnetic_order": "none"}, "notes_on_the_results": {"notes": ["By Löwdin's projections, Sn's valence shell holds 1.49 s and 3.87 p electrons, of which the p orbital along the axis of Vzz holds 1.32 electrons, and the two across it 1.27 each on average. These counts move charge from anions to cations, so they compare only between sites with like neighbours, and to about 0.03 electron. In our tests an imbalance of under 0.2 electron followed the gradient poorly. In a few test crystals an s electron was worth about +3.6 mm/s of shift, and a p electron −0.4."]}, "run_times": {"this_property": ["r²SCAN single point with electric field gradients (7 atoms, 2,916 k-points): 12 s on 16 vCPUs (AMD EPYC).", "r²SCAN single point with electric field gradients (7 atoms, 1,372 k-points): 23 s on 4 vCPUs (AMD EPYC).", "r²SCAN single point (7 atoms, 722 k-points): 24 s on 4 vCPUs (AMD EPYC).", "Together these used 6.3 vCPU-minutes."]}}